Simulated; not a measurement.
{"formula": "Sc2InB2", "space_group": "Cmmm", "property": "electric field gradients and quadrupole couplings", "method": {"name": "r²SCAN", "program": "dft", "known_error": "In our tests on 74 crystals, 83 quadrupole couplings of various elements lay typically 10% from the measured ones, and within 25% four times in five, though small ones can be far off."}, "notes": ["The gradients are for atoms at rest. Vzz is the tensor's principal value of largest size. A coupling is the size of eQVzz/h, for the isotope's tabulated quadrupole moment Q (Stone, IAEA, INDC(NDS)-0833, 2021).", "Spin–orbit coupling is left out, which can move the gradients at and beside In. In our tests it moved some heavy elements' by next to nothing, and Bi's in Bi₂Se₃ by over half."], "caution": "Some of these results are doubtful; see the notes after them.", "structure": {"cell": {"a": 3.203, "b": 12.579, "c": 3.634}, "sites": [["Sc", "4i", 0, 0.1471, 0], ["In", "2c", 0.5, 0, 0.5], ["B", "4j", 0, 0.2797, 0.5]], "relaxed_in": "r²SCAN", "starting_structure": "a calculated one from the Open Quantum Materials Database"}, "values": {"sites": {"Sc": {"Vzz_1e21_V_per_m2": -1.68, "asymmetry": 0.61, "isotope": "45Sc", "quadrupole_coupling_size_MHz": 8.96, "highest_NQR_line_MHz": 1.84}, "In": {"Vzz_1e21_V_per_m2": 2.9, "asymmetry": 0.66, "Vzz_axis": "along b (towards a neighbouring B)", "isotope": "115In", "quadrupole_coupling_size_MHz": 54.1, "highest_NQR_line_MHz": 8.69}, "B": {"Vzz_1e21_V_per_m2": 0.91, "asymmetry": 0.42, "isotope": "11B", "quadrupole_coupling_size_MHz": 0.891, "highest_NQR_line_MHz": 0.459}}}, "ground_state": {"method": "r²SCAN", "program": "dft", "energy_above_hull_meV_per_atom": 98, "magnetic_order": "none"}, "notes_on_the_results": {"notes": ["By Löwdin's projections, In's p orbital along the axis of Vzz holds 0.70 electrons, and the two across it 0.84 each on average. These counts move charge from anions to cations, so they compare only between sites with like neighbours, and to about 0.03 electron. In our tests an imbalance of under 0.2 electron followed the gradient poorly.", "At Sc and B, a coarser mesh of k-points may change the gradient by up to a quarter, or by 0.04 × 10²¹ V/m² where it is small."]}, "run_times": {"this_property": ["r²SCAN single point with electric field gradients (5 atoms, 5,760 k-points): 15 s on 16 vCPUs (Intel Xeon).", "r²SCAN single point with electric field gradients (5 atoms, 2,688 k-points): 22 s on 4 vCPUs (Intel Xeon).", "r²SCAN single point (5 atoms, 1,120 k-points): 20 s on 4 vCPUs (Intel Xeon).", "Together these used 6.8 vCPU-minutes."]}}